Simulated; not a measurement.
{"formula": "NaMg2AlTe4", "space_group": "Pmn2_1", "property": "Bader charges", "method": {"name": "r²SCAN+rVV10, with Bader's analysis of the density", "program": "our DFT code", "known_error": "In our tests on over 100 crystals, our DFT code's and VASP's mean charges of an element differed by 0.01 e in the median, and by about 0.3 e at most, in perchlorates, where our DFT code's match a calculation with all the electrons."}, "notes": ["A Bader charge is not an oxidation state: in a salt it's usually smaller, and in an alloy it also counts how the atoms share the space.", "Our own script averages the atoms' charges, and gives any maximum of the density on a bond between two like atoms of a non-metal or metalloid to those atoms.", "The values leave out spin–orbit coupling.", "The remaining notes are on the crystal's structure and ground state.", "The gap in r²SCAN+rVV10 is typically 20 to 30% too narrow, by our tests.", "With spin–orbit coupling a gap in r²SCAN+rVV10 is usually too narrow, so it needn't be nearer the real one than the gap without."], "values": {"mean_charges_e": {"Na": 0.83, "Mg": 1.61, "Al": 2.04, "Te": -1.52}, "mean_basin_volumes_Å3": {"Na": 10.9, "Mg": 7.7, "Al": 8.1, "Te": 58.7}}, "structure": {"cell": {"a": 9.475, "b": 7.705, "c": 7.4}, "sites": [["Na", "2a", 0, 0.1589, 0], ["Mg", "4b", 0.2459, 0.33, 0.4913], ["Al", "2a", 0, 0.8199, 0.4901], ["Te", "2a", 0, 0.1479, 0.5872], ["Te", "2a", 0, 0.7891, 0.1376], ["Te", "4b", 0.2268, 0.6709, 0.6151]], "relaxed_in": "r²SCAN+rVV10", "starting_structure": "a calculated one from the Alexandria database"}, "ground_state": {"method": "r²SCAN+rVV10", "program": "our DFT code", "energy_above_hull_meV_per_atom": 18, "magnetic_order": "none"}, "run_times": {"this_property": ["Our DFT code, r²SCAN+rVV10 single point with Bader charges (16 atoms, 72 k-points): 27 s on 16 vCPUs (Intel Xeon)."]}}